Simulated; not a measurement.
{"what": "The passage of one Sr atom through monolayer 1H-WS₂ with a vacancy of one W and all its six S neighbours.", "series": ["Metals through monolayer 1H-WS₂ with a vacancy of one W and all its six S neighbours (the metal changes)", "Sr through openings in monolayer 1H-WS₂ (the opening changes)"], "method": "Plane-wave PAW DFT in our DFT code, with a smooth cutoff about 330 eV, Gaussian smearing of 0.01 eV, a dipole correction and a search for lower electronic states at each minimum and top. Structures, and every value that names no other method, are from r²SCAN+rVV10 on Γ alone, at its own lattice constant. The values of HSE06+rVV10, rev-vdW-DF2, RPBE are single points at those structures, and not their own minima or saddles. HSE06's rVV10 has our DFT code's own fitted damping. RPBE has no dispersion. VASP 6.6.1 repeated r²SCAN+rVV10's single points with its own PAW datasets, at 600 eV. Each value under energies includes the change that r²SCAN+rVV10 gave on a Γ-centred 3×3 k-mesh. The periodic cell is neutral, with one guest, and the sheet free-standing, with no substrate, metal film or field. Energies are static, with no zero-point or thermal terms, and with collinear spin and no spin–orbit coupling.", "search": "The learned potential PET-MAD-S 1.6 proposed the structures: it dropped the atom on up to ten spots of each face (or of one, where they're alike) and put it at 16 random places in the sheet, all within 3.8 Å of the defect's middle, and relaxed 4 ways through, of which 1 had its minima relaxed in DFT. The minima and tops given here were then relaxed in r²SCAN+rVV10, with every atom free and the cell fixed, the tops by a climbing elastic band. The atom was also dropped into the widest channel in r²SCAN+rVV10 itself. The path is the lowest over all those hops, which may be joined through copies by symmetry. Hops that looked far lower than the highest weren't climbed. No path was tried on which the atom stays behind in place of one of the sheet's, so a lower route may exist. The landings and the path were chosen on the coarser k-mesh. In choosing the deepest minimum, one more within 0.15 eV of the lowest was also compared on the finer one.", "lab_check": "The barriers are unchecked, as we found no measured one for a metal's passage through a known opening. Against related measurements, mostly on supported sheets or bulk crystals, r²SCAN+rVV10 missed two of our marks. Taking a top under the free atom's energy plus 0.3 eV as passable, it gave 4 of 5 reported outcomes (3 of them inferred with DFT's help), but not the only one that was blocked, Au at bilayer silica. For K on graphene it gave a binding 46% (0.46 eV) stronger, and a height just over 7% lower, than those on graphite, against marks of 25% and 7%. It met our marks on 6 bond lengths in graphene's holes (1.2% off on average; 4 are EXAFS fits of N-doped carbon powders) and on adatoms' sites and magnetism (5 of 6 right, but not Co's site).", "known_errors": "The search can miss a lower path or minimum. A second one, with other random starts and twice the effort, moved 5 of 58 random cases' barriers by over 0.1 eV: one down by 0.4 eV (53%), and four up by 8 to 14%. Another learned potential led DFT to a barrier over 0.1 eV lower in 2 of 27 (by 4 to 5%), and to such a deeper minimum in 1 of 28 (by 7% of its binding). Cells about twice as large moved 10 barriers by 0.05 eV on average (1.5% of their mean, but 45% of the smallest), and their binding energies by up to 7%, though the cases that depend most on the k-mesh weren't among them. In 4 cases VASP, on the same structures, differed by up to 0.02 eV in the barrier (at most 8%) and up to 0.13 eV in the binding energy (29% of that one).", "definitions": "A minimum counts if the guest has pulled none of the sheet's atoms from its place and lies within 4.6 Å of the defect's axis, or else only where no other was found. A landing is the lowest such one that an atom dropped from that side relaxed into, which can lie within the sheet, or at which the proposed paths stopped at over 2.1 Å from the middle on that side, if the way from there has the same top. A barrier is the path's top over that landing, so it leaves out the energy to get away again afterwards. The binding energy is the free atom's and the empty sheet's, less that of the deepest minimum that counts, which needn't lie on the path. A height is over the sheet's middle plane, as that lies about the atom. The solid metal is fcc Sr.", "empty_sheet": {"cell": "W26S48", "unstrained_lattice_constant_A": 3.17, "faces_are_alike": true, "widest_straight_channel_radius_to_the_nuclei_A": 3.11, "cell_moment_muB": {"r²SCAN+rVV10": 4.0, "HSE06+rVV10": 4.0, "rev-vdW-DF2": 2.0, "RPBE": 4.0}, "highest_filled_and_lowest_empty_level_from_the_upper_vacuum_eV": {"r²SCAN+rVV10": [-5.6, -5.21], "HSE06+rVV10": [-5.9, -5.0]}, "about": "This is the lowest form that was found from starts near the plain cut. One whose atoms have hopped to other sites could be lower.", "largest_move_as_the_opening_relaxed_A": 0.34}, "free_atom_moment_muB": {"r²SCAN+rVV10": 0.0, "HSE06+rVV10": 0.0, "rev-vdW-DF2": 0.0, "RPBE": 0.0, "r²SCAN+rVV10 in VASP": 0.0}, "outcome": "In r²SCAN+rVV10 the opening holds the atom 4.5 eV more tightly than the perfect sheet does, so getting away costs more than passing.", "energies": {"barrier_from_above_eV": {"r²SCAN+rVV10": 0.97, "HSE06+rVV10": 0.87, "rev-vdW-DF2": 0.78, "RPBE": 0.94, "r²SCAN+rVV10 in VASP": 0.98}, "binding_energy_eV": {"r²SCAN+rVV10": 5.77, "HSE06+rVV10": 5.51, "rev-vdW-DF2": 5.28, "RPBE": 4.73}, "top_over_the_free_atom_eV": {"r²SCAN+rVV10": -4.81, "HSE06+rVV10": -4.64, "rev-vdW-DF2": -4.51, "RPBE": -3.78}, "deepest_minimum_over_the_solid_metal_eV": {"r²SCAN+rVV10": -3.8}, "top_over_the_solid_metal_eV": {"r²SCAN+rVV10": -2.83}, "deepest_minimum_over_an_adatom_on_the_perfect_sheet_eV": {"r²SCAN+rVV10": -4.52, "HSE06+rVV10": -4.47, "rev-vdW-DF2": -4.43, "RPBE": -4.5}, "top_over_an_adatom_on_the_perfect_sheet_eV": {"r²SCAN+rVV10": -3.55, "HSE06+rVV10": -3.6, "rev-vdW-DF2": -3.65, "RPBE": -3.55}}, "agreement": {"barrier_from_above": "The 4 functionals span 0.19 eV (20% of r²SCAN+rVV10's value), and agree on the sign.", "binding_energy": "The 4 functionals span 1.04 eV (18% of r²SCAN+rVV10's value), and agree on the sign.", "top_over_the_free_atom": "The 4 functionals span 1.03 eV (21% of r²SCAN+rVV10's value), and agree on the sign."}, "rates": {"about": "log₁₀ of the passages a second of an atom at the upper landing, by Arrhenius's law with an assumed, and not calculated, attempt frequency of 10¹³ per second. It leaves out getting away on the far side, and the atom's leaving by easier ways.", "at_100_C": {"r²SCAN+rVV10": -0.1, "HSE06+rVV10": 1.2, "rev-vdW-DF2": 2.5, "RPBE": 0.3, "spread_in_decades": 2.6}, "at_400_C": {"r²SCAN+rVV10": 5.7, "HSE06+rVV10": 6.5, "rev-vdW-DF2": 7.2, "RPBE": 6.0, "spread_in_decades": 1.4}}, "landing_from_above": {"height_A": 1.92, "nearest_neighbours_A": {"S": [3.17, 3.17, 3.17], "W": [3.67, 3.67, 3.67, 3.67, 3.67, 3.67]}, "guest_hirshfeld_moment_muB": 0.0, "guest_bader_charge_e": 1.52, "largest_move_of_a_sheet_atom_A": 0.21, "cell_moment_muB": {"r²SCAN+rVV10": 0.0, "HSE06+rVV10": 0.0, "rev-vdW-DF2": 0.0, "RPBE": 0.0, "r²SCAN+rVV10 in VASP": 0.0}, "highest_filled_and_lowest_empty_level_from_the_upper_vacuum_eV": {"r²SCAN+rVV10": [-5.17, -4.8], "HSE06+rVV10": [-5.47, -4.75]}}, "top_of_the_path": {"height_A": 0.0, "nearest_neighbours_A": {"W": [3.18, 3.18, 3.18, 3.18, 3.18, 3.18]}, "guest_hirshfeld_moment_muB": 0.0, "guest_bader_charge_e": 1.29, "largest_move_of_a_sheet_atom_A": 0.11, "cell_moment_muB": {"r²SCAN+rVV10": 0.0, "HSE06+rVV10": 0.0, "rev-vdW-DF2": 0.0, "RPBE": 0.0, "r²SCAN+rVV10 in VASP": 0.0}, "highest_filled_and_lowest_empty_level_from_the_upper_vacuum_eV": {"r²SCAN+rVV10": [-5.74, -5.21], "HSE06+rVV10": [-5.98, -5.13]}, "energy_of_bending_the_sheet_alone_eV": 0.23}, "path": {"about": "From above to below, in r²SCAN+rVV10, without the finer mesh. Energies count from the landing from above, and the images' include the smearing's entropy.", "steps": [{"minimum_eV": 0.0, "height_A": 1.92, "nearest_neighbours_A": {"S": [3.17, 3.17, 3.17], "W": [3.67, 3.67, 3.67, 3.67, 3.67, 3.67]}}, {"hop": "climbed", "top_eV": 0.97, "images_height_A": [1.92, 1.27, 0.7, 0.0, -0.66, -1.2, -1.76], "images_eV": [0.0, 0.44, 0.87, 0.97, 0.88, 0.44, 0.07], "images_cell_moment_muB": [0.0, 0.0, 0.0, 0.0, 0.0, 4.0, 4.0]}, {"minimum_eV": 0.0, "height_A": -1.92, "nearest_neighbours_A": {"S": [3.17, 3.17, 3.17], "W": [3.67, 3.67, 3.67, 3.67, 3.67, 3.67]}}], "crosses_this_far_from_the_axis_A": 0.0}, "structures": {"about": "Cartesian positions in Å, from r²SCAN+rVV10, of the guest and of 24 of the sheet's atoms about its way.", "cell": [[14.265, 8.236, 0.0], [-14.265, 8.236, 0.0], [0.0, 0.0, 17.0]], "empty": ["W 3.11 -0.20 0.00", "S 4.69 -0.93 1.57", "S 4.69 -0.93 -1.57", "S -2.88 1.66 1.50", "S -2.88 1.66 -1.50", "W -1.35 2.82 0.00", "S -1.54 4.54 1.58", "S -1.54 4.54 -1.58", "W 1.37 2.82 0.00", "S 2.90 1.68 1.51", "S 2.90 1.68 -1.51", "S 1.55 4.55 1.58", "S 1.55 4.55 -1.58", "W -1.76 -2.60 0.00", "S -0.01 -3.35 1.51", "S -0.01 -3.35 -1.51", "W 1.73 -2.59 0.00", "S 3.15 -3.60 1.57", "S 3.15 -3.60 -1.57", "S -3.16 -3.61 1.58", "S -3.16 -3.61 -1.58", "S -4.70 -0.94 1.58", "S -4.70 -0.94 -1.58", "W -3.11 -0.24 0.00"], "landing_from_above": ["Sr 0.00 0.00 1.91", "W 3.11 -0.29 -0.02", "S 4.70 -0.96 1.57", "S 4.72 -0.97 -1.60", "S -2.72 1.57 1.53", "S -2.84 1.64 -1.52", "W -1.30 2.84 -0.02", "S -1.52 4.55 1.57", "S -1.51 4.57 -1.60", "W 1.30 2.84 -0.02", "S 2.72 1.57 1.53", "S 2.84 1.64 -1.52", "S 1.52 4.55 1.57", "S 1.51 4.57 -1.60", "W -1.81 -2.55 -0.02", "S 0.00 -3.14 1.53", "S 0.00 -3.28 -1.52", "W 1.81 -2.55 -0.02", "S 3.18 -3.59 1.57", "S 3.20 -3.60 -1.60", "S -3.18 -3.59 1.57", "S -3.20 -3.60 -1.60", "S -4.70 -0.96 1.57", "S -4.72 -0.97 -1.60", "W -3.11 -0.29 -0.02"], "top_of_the_path": ["Sr 0.00 0.00 0.00", "W 3.17 -0.28 0.00", "S 4.74 -0.98 1.59", "S 4.74 -0.98 -1.59", "S -2.81 1.62 1.52", "S -2.81 1.62 -1.52", "W -1.34 2.89 0.00", "S -1.52 4.59 1.59", "S -1.52 4.59 -1.59", "W 1.34 2.89 0.00", "S 2.81 1.62 1.52", "S 2.81 1.62 -1.52", "S 1.52 4.59 1.59", "S 1.52 4.59 -1.59", "W -1.83 -2.60 0.00", "S 0.00 -3.24 1.52", "S 0.00 -3.24 -1.52", "W 1.83 -2.60 0.00", "S 3.22 -3.61 1.59", "S 3.22 -3.61 -1.59", "S -3.22 -3.61 1.59", "S -3.22 -3.61 -1.59", "S -4.74 -0.98 1.59", "S -4.74 -0.98 -1.59", "W -3.17 -0.28 0.00"]}, "run_times": ["relaxation with r²SCAN+rVV10 in our DFT code (3 atoms): 5 s on 8 vCPUs (AMD EPYC).", "starting structures, relaxed by the learned potential PET-MAD-S 1.6 (74 atoms): 61 s on 4 vCPUs (AMD EPYC).", "r²SCAN+rVV10 relaxations in our DFT code, with searches for lower electronic states, 21 runs (74 to 75 atoms): 188 to 836 s each on 16 vCPUs (AMD EPYC).", "a search for resting places and paths, by the learned potential PET-MAD-S 1.6 (75 atoms): 828 s on 8 vCPUs (AMD EPYC).", "r²SCAN+rVV10 climbing elastic band in our DFT code, with a search for lower electronic states at its top (75 atoms): 498 s on 16 vCPUs (AMD EPYC).", "single points in our DFT code, with searches for lower electronic states, by r²SCAN+rVV10, rev-vdW-DF2, RPBE, 5 runs (1 to 75 atoms): 48 to 1,640 s each on 16 vCPUs (AMD EPYC, AMD EPYC 9755, Intel Xeon).", "HSE06+rVV10 single point in our DFT code, started from r²SCAN+rVV10's, with searches for lower electronic states, 2 runs (75 atoms): 44 to 89 s each on one H100.", "single points in our DFT code, with searches for lower electronic states, by r²SCAN+rVV10 (74 atoms): 398 s on 16 vCPUs (AMD EPYC).", "HSE06+rVV10 single point in our DFT code, started from r²SCAN+rVV10's, with searches for lower electronic states, 2 runs (1 to 74 atoms): 14 to 67 s each on one H200.", "r²SCAN+rVV10 relaxation of the solid metal in our DFT code (1 atoms): 120 s on 8 vCPUs (AMD EPYC)."]}